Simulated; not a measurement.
{"formula": "HgIn2Se4", "space_group": "I-4", "property": "an insulator's quasiparticle gap, as photoemission measures it", "method": {"name": "G₀W₀, starting from the crystal as relaxed in r²SCAN+rVV10", "program": "dft", "settings": {"start": "PBE"}, "as_run": ["G₀W₀ from PBE, by the DFT code, on the structure that r²SCAN+rVV10 relaxed in the DFT code, with the screening's full dependence on frequency and without spin–orbit coupling or phonons."], "by_quantity": ["band gap, least direct gap: G₀W₀ from PBE"], "in_general": "One step of many-body perturbation theory corrects a starting functional's band edges for screened exchange and correlation. Excitons, phonons and spin–orbit coupling, which usually lower absorption edges, are left out. Started from r²SCAN it averaged 0.1 eV above 24 simple solids' measured gaps, and started from HSE06 0.3, scattering by 0.2. From r²SCAN, shallow filled d levels left gaps too narrow, by 1.4 eV in CuCl and 0.5 in ZnO, probably partly because our basis is incomplete. The DFT code calculates the quasiparticle levels. Our own scripts extrapolate them in plane waves and k-points, interpolate the corrections onto the crystal's denser bands, and for heavy atoms may estimate spin–orbit coupling from its effect in r²SCAN.", "caveats": ["One step of GW depends on its start. From PBE it usually leaves gaps too narrow, most with shallow filled d levels, or where it more than doubles PBE's gap."]}, "notes": ["G₀W₀ from PBE, by the DFT code, on the structure that r²SCAN+rVV10 relaxed in the DFT code, with the screening's full dependence on frequency and without spin–orbit coupling or phonons."], "values": {"band_gap_by_G₀W₀_from_PBE_in_eV": 1.41, "least_direct_gap_by_G₀W₀_from_PBE_in_eV": 1.41, "excess_of_the_least_direct_gap_over_the_band_gap_by_G₀W₀_from_PBE_in_eV": 0}, "structure": {"cell": {"a": 5.877, "c": 11.575}, "sites": [["Hg", "2a", 0, 0, 0], ["In", "2b", 0, 0, 0.5], ["In", "2c", 0, 0.5, 0.25], ["Se", "8g", 0.2217, 0.2674, 0.639]], "relaxed_in": "r²SCAN+rVV10", "starting_structure": "a measured one from the Crystallography Open Database"}, "notes_on_the_results": {"notes": ["Band gap by G₀W₀: 1.41 eV, direct, at Γ.", "In PBE, G₀W₀'s two edge states lie 0.66 eV apart. With bare exact exchange in place of PBE's exchange and correlation they would lie 5.9 eV apart, so screening takes back 4.5 eV. The quasiparticles' weights Z are 0.73 at the top and 0.75 at the bottom.", "Convergence: 64 k-points, with the screening and the empty bands cut off at 100 eV, give an unconverged 1.28 eV. Extrapolating the mesh, from 32 and 64 points, changes that by +0.07 eV. Extrapolating the basis, by runs with harder PAW files and cutoffs of up to 260 eV on a coarser mesh, and by a remainder that is fitted to higher cutoffs in small cells, changes it by +0.06 eV. The numerical error is about ±0.08 eV, mostly from the k-mesh.", "Spin–orbit coupling narrows r²SCAN's gap by 0.12 eV."], "on_the_method": {"caveats": ["The numerical error is about ±0.08 eV, mostly from the k-mesh."], "uncertainty_of_the_calculation": {"band gap": "0.08 eV"}}}, "run_times": {"this_calculation": ["G₀W₀@PBE quasiparticle energies with their ground state, 4 runs (7 atoms): from 23 s (4 k-points, 509 bands, 100 eV screening cutoff) to 6.9 min (32 k-points, 509 bands, 100 eV screening cutoff) on 4 vCPUs (Intel Xeon), summing to 10 min.", "G₀W₀@PBE quasiparticle energies with their ground state, 2 runs (7 atoms): 2.8 min (4 k-points, 1,966 bands, 260 eV screening cutoff) and 9.2 min (4×4×4 k-mesh, 509 bands, 100 eV screening cutoff) on 16 vCPUs.", "r²SCAN+rVV10 single point with band energies (7 atoms, 128 k-points, bands at 11 k-points): 31 s on 4 vCPUs (Intel Xeon).", "r²SCAN single point, 2 runs (7 atoms): 7 s (4×4×4 k-mesh) and 12 s (200 k-points) on 4 vCPUs (Intel Xeon).", "r²SCAN single point with band energies, 2 runs (7 atoms, 4×4×4 k-mesh): 7 s (bands at 3 k-points) and 15 s (bands at 62 k-points) on 4 vCPUs (Intel Xeon).", "r²SCAN+SOC single point with band energies (7 atoms, 4×4×4 k-mesh, with a search for the band edges over many further k-points): 8 s on 16 vCPUs (AMD EPYC).", "Together these used 4.0 vCPU-hours."]}}